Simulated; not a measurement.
{"formula": "PbBi2Te4", "space_group": "R-3m", "property": "electric field gradients and quadrupole couplings", "method": {"name": "r²SCAN+rVV10", "program": "dft", "known_error": "In our tests on 74 crystals, 83 quadrupole couplings of various elements lay typically 10% from the measured ones, and within 25% four times in five, though small ones can be far off."}, "notes": ["The gradients are for atoms at rest. Vzz is the tensor's principal value of largest size. A coupling is the size of eQVzz/h, for the isotope's tabulated quadrupole moment Q (Stone, IAEA, INDC(NDS)-0833, 2021, and for Bi arXiv:2503.19488). A site's number counts its element's sites in the structure's order. The gradients are calculated with harder PAW data than usual, which can change the gradients at elements other than Bi by about a tenth.", "Spin–orbit coupling is left out, which can move the gradients at and beside Pb, Bi and Te. In our tests it moved some heavy elements' by next to nothing, and Bi's in Bi₂Se₃ by over half.", "The remaining notes are on the crystal's structure and ground state.", "The ground state's two gaps alone don't show whether spin–orbit coupling has inverted the bands.", "Without spin–orbit coupling, the gap in r²SCAN+rVV10 of a compound of Pb, Bi or Po can be far wider than the real one, as it is in PbTe and Bi₂Te₃.", "With spin–orbit coupling a gap in r²SCAN+rVV10 is usually too narrow, unless the bands are inverted, so it needn't be nearer the real one than the gap without."], "caution": "The crystal's structure or ground state is in some doubt; see the notes after the results.", "values": {"sites": {"Pb": {"Vzz_1e21_V_per_m2": -0.38, "asymmetry": 0.0}, "Bi": {"Vzz_1e21_V_per_m2": 1.39, "asymmetry": 0.0, "Vzz_axis": "along c", "isotope": "209Bi", "quadrupole_coupling_size_MHz": 14.2, "highest_NQR_line_MHz": 2.37}, "Te1": {"Vzz_1e21_V_per_m2": -6.04, "asymmetry": 0.0}, "Te2": {"Vzz_1e21_V_per_m2": 7.62, "asymmetry": 0.0}}}, "structure": {"cell": {"a": 4.445, "c": 42.489}, "sites": [["Pb", "3a", 0, 0, 0], ["Bi", "6c", 0, 0, 0.4267], ["Te", "6c", 0, 0, 0.1329], ["Te", "6c", 0, 0, 0.2876]], "relaxed_in": "r²SCAN+rVV10", "starting_structure": "a calculated one from the Materials Project"}, "ground_state": {"method": "r²SCAN+rVV10", "program": "dft", "energy_above_hull_meV_per_atom": 0, "magnetic_order": "none"}, "notes_on_the_results": {"notes": ["By Löwdin's projections, Bi's p orbital along the axis of Vzz holds 0.86 electrons, and the two across it 0.87 each on average. These counts move charge from anions to cations, so they compare only between sites with like neighbours, and to about 0.03 electron. In our tests an imbalance of under 0.2 electron followed the gradient poorly.", "The remaining notes are on the crystal's structure and ground state.", "Learned potentials relaxed some other structures of this formula and put them higher, and DFT didn't calculate them, so one may still be lower."]}, "run_times": {"this_property": ["r²SCAN+rVV10 single point with electric field gradients (7 atoms, 169 k-points, 800 eV cutoff): 30 s on 4 vCPUs (AMD EPYC).", "r²SCAN+rVV10 single point (7 atoms, 169 k-points): 19 s on 4 vCPUs (AMD EPYC).", "Together these used 3.3 vCPU-minutes."]}}